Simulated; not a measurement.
{"formula": "RbInOSe", "space_group": "Pmc2_1", "property": "band gap", "method": {"name": "HSE06, without phonons or spin–orbit coupling, but for the values that name the coupling", "program": "dft", "known_error": "In our tests on 150 semiconductors to which it gave 1 to 4 eV, HSE06 missed the measured gap by 0.3 eV on average, and was up to about 1 eV too narrow in ionic ones."}, "notes": ["Coordinates of k are in the reciprocal axes of the conventional cell."], "structure": {"cell": {"a": 4.123, "b": 8.341, "c": 6.607}, "sites": [["Rb", "2a", 0, 0.2149, 0], ["In", "2b", 0.5, 0.3853, 0.4344], ["O", "2b", 0.5, 0.4213, 0.1243], ["Se", "2a", 0, 0.2018, 0.5026]], "relaxed_in": "r²SCAN+rVV10", "starting_structure": "a calculated one from the Open Quantum Materials Database"}, "values": {"band_gap_eV": 2.56, "gap_type": "indirect", "valence_top_at": "zone-boundary point k = (0.5, 0.5, 0)", "conduction_bottom_at": "Γ", "least_direct_gap_eV": 2.75, "least_direct_gap_at": "Γ", "band_gap_with_spin_orbit_eV": 2.54}, "ground_state": {"method": "r²SCAN+rVV10", "program": "dft", "energy_above_hull_meV_per_atom": 151, "band_gap_eV": 1.87, "magnetic_order": "none"}, "notes_on_the_results": {"notes": ["The gap with spin–orbit coupling is HSE06's, less the 0.02 eV that the coupling takes from the gap in r²SCAN on this structure."]}, "run_times": {"this_property": ["HSE06 single point with band energies (8 atoms, 54 k-points, bands at 5 k-points): 52 s on 16 vCPUs (Intel Xeon).", "r²SCAN single point, 2 runs (8 atoms): 6 s (54 k-points) and 24 s (168 k-points) on 4 vCPUs (Intel Xeon).", "r²SCAN single point with band energies, 2 runs (8 atoms, 54 k-points): 16 s (bands at 15 k-points) and 38 s (bands at 85 k-points) on 4 vCPUs (Intel Xeon).", "r²SCAN+SOC single point with band energies (8 atoms, 54 k-points, with a search for the band edges over many further k-points): 32 s on 16 vCPUs (Intel Xeon).", "Together these used 28 vCPU-minutes.", "Of these, the runs added for a study of the band edges with spin–orbit coupling (methods run: r²SCAN, r²SCAN+SOC) used 14 vCPU-minutes.", "A calculation may also rest on runs that weren't added for it."]}}